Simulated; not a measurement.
{"formula": "Sr3Mn2GaO9", "space_group": "P-3m1", "property": "band gap", "method": {"name": "HSE06, without phonons or spin–orbit coupling", "program": "dft", "known_error": "In our tests HSE06 and r²SCAN disagreed on which magnets are half-metals, as on Co₂MnSi and Co₂FeSi, and we have no test of one spin's gap against measurement."}, "notes": ["HSE06 exaggerates a metal's splitting of the spins, and can make a half-metal of one that really has no such gap, or no moments.", "The calculation keeps the crystal's symmetry, so it could miss a gap that needs orbitals or charges to order, or atoms to pair.", "The remaining notes are on the crystal's structure and ground state.", "r²SCAN+U can choose the wrong magnetic order, or give one to a crystal that really has none."], "caution": "The crystal's structure or ground state is in some doubt; see the notes after the results.", "values": {"band_gap_eV": 0.0, "gap_of_one_spin_eV": 1.99, "sizes_of_the_largest_moments_within_atomic_spheres_μB": {"Mn": 2.51, "O": 0.19}}, "structure": {"cell": {"a": 5.424, "c": 6.65}, "sites": [["Sr", "1a", 0, 0, 0], ["Sr", "2d", "1/3", "2/3", 0.3326], ["Mn", "2d", "1/3", "2/3", 0.8304], ["Ga", "1b", 0, 0, 0.5], ["O", "3e", 0.5, 0, 0], ["O", "6i", 0.1698, 0.8302, 0.6715]], "relaxed_in": "r²SCAN+U (U = 1.7 eV on Mn)", "starting_structure": "a calculated one from the Alexandria database"}, "ground_state": {"method": "r²SCAN+U", "program": "dft", "energy_above_hull_meV_per_atom": 51, "band_gap_eV": 0.0, "magnetic_order": "ferromagnetic", "kind_of_order_is_decided_in_this_method": false}, "notes_on_the_results": {"notes": ["It is a half-metal in HSE06: the majority spin has a gap of 1.99 eV, with the Fermi level about 0.6 eV above the gap's lower edge.", "In r²SCAN+U it is a half-metal too.", "The remaining notes are on the crystal's structure and ground state.", "The magnetic order is undecided, since the lowest states are too close to rank with confidence.", "The ground state's Fermi level lies about 0.4 eV below a gap of about 0.4 eV, with 1 hole between them for every 15 atoms.", "The crystal comes out as a metal with its U, which suits insulators: a U favours moments, and an order of charges or orbitals that would open a gap can be missed."]}, "run_times": {"this_property": ["HSE06 single point with band energies, 2 runs (15 atoms, 100 k-points, bands at 7 k-points, spin-polarised): 2.8 to 2.9 min each on 16 vCPUs (Intel Xeon).", "PBEsol+U single point, 6 runs (15 atoms, 18 k-points, spin-polarised): 7 to 15 s each on 4 vCPUs (Intel Xeon), summing to 74 s.", "PBEsol+U search for the lowest filling of the orbitals (15 atoms, 18 k-points, spin-polarised, light settings): 17 s on 4 vCPUs (Intel Xeon).", "Together these used 97 vCPU-minutes."]}}